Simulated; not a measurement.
{"formula": "SbOF", "space_group": "Pnma", "property": "one free layer's structure and bands, and the energy to peel it off the crystal", "method": {"name": "r²SCAN+rVV10, with HSE06 for the gap that is marked so", "program": "dft", "known_error": "In our tests its exfoliation energies lay within the wide scatter of measurements for three crystals and 35% under the one measurement for a fourth, the gaps of 11 monolayers were on average a fifth narrower than tunnelling spectra give on a substrate (which itself narrows them), and the ionisation energies of three dichalcogenides were within 0.15 eV of the usual values on a substrate, so that with the narrow gaps their affinities came out 0.4 to 0.6 eV too large, while wide-gap BN's ionisation energy was 1.5 eV too small. Those tests were all without HSE06."}, "notes": ["X lies along the layer's a, and Y along its b.", "The layer's other figures leave out spin–orbit coupling.", "The shortest contact between the crystal's layers is F–F.", "The layer was relaxed with about 14 Å of vacuum between its images, keeping its symmetry, and wasn't tested for distortions or unstable vibrations. Its cell is converged to about 0.3% by its stress, with any steps made between relaxations in fixed cells.", "The space group and the ground state are the bulk crystal's, as are the sizes of the errors in the later notes, though their warnings about the method hold for the layer too.", "The remaining notes are on the crystal's structure and ground state.", "A crystal with this formula and space group has been made, but this one began from another, predicted structure, and needn't have the same arrangement of atoms.", "The gap in r²SCAN+rVV10 is typically 20 to 30% too narrow, by our tests."], "caution": "Some of these results are doubtful; see the notes after them.", "values": {"exfoliation_energy_meV_per_Å2": 24.4, "exfoliation_energy_meV_per_atom": 58, "layer_band_gap_eV": 3.76, "layer_gap_is_direct": null, "layer_least_direct_gap_eV": 3.84, "layer_least_direct_gap_at": "Γ", "layer_band_gap_hse06_eV": 4.48, "layer_band_gap_with_spin_orbit_eV": 3.7, "layer_ionisation_energy_eV": 6.91, "layer_electron_affinity_eV": 3.15, "layer_magnetic_order": "none", "layer_thickness_between_outermost_nuclei_Å": 4.0, "layer_strain_when_freed_percent": {"least": -1.2, "greatest": 0.2}, "layer_spacing_in_the_crystal_Å": 6.03, "shortest_contact_between_layers_Å": 2.75}, "structure": {"free_layer": {"layer_group_in_its_standard_setting": "pm2_1n", "cell": {"a": 3.475, "b": 4.075, "gamma": 90.0}, "columns": ["element", "x", "y", "height_Å"], "atoms": [["Sb", 0.0, 0.1519, -1.244], ["Sb", 0.5, 0.6519, 1.244], ["O", 0.5, 0.2676, -0.006], ["O", 0.0, 0.7676, 0.006], ["F", 0.5, 0.849, -2.001], ["F", 0.0, 0.349, 2.001]], "relaxed_in": "r²SCAN+rVV10"}, "bulk_crystal": {"cell": {"a": 12.062, "b": 3.518, "c": 4.068}, "sites": [["Sb", "4c", 0.1474, 0.25, 0.2885], ["O", "4c", 0.251, 0.25, 0.905], ["F", "4c", 0.4125, 0.25, 0.4847]], "relaxed_in": "r²SCAN+rVV10", "starting_structure": "a calculated one from the Alexandria database"}}, "ground_state": {"method": "r²SCAN+rVV10", "program": "dft", "energy_above_hull_meV_per_atom": 57, "magnetic_order": "none"}, "notes_on_the_results": {"notes": ["The layer's gap comes out indirect, with its valence top at X and its conduction bottom at Γ, but by under 0.1 eV, too little for the method to settle.", "In HSE06, by the DFT code, at the same positions and without spin–orbit coupling, the layer's gap is 4.48 eV, indirect by 0.13 eV. The crystal's gap in HSE06 is 4.07 eV.", "In the DFT code's r²SCAN+rVV10, the layer's gap is 3.70 eV with spin–orbit coupling and 3.76 eV without.", "The remaining notes are on the crystal's structure and ground state.", "The crystal's relaxation moved far from the starting structure.", "The crystal lies 57 meV per atom above another structure of this formula, a measured one (COD 1528321) in space group Pnma too, whose strongest bonds, judged by their lengths, form chains."]}, "run_times": {"this_property": ["r²SCAN+rVV10 single point, 10 runs: from 9 s (6 atoms, 42 k-points, cell with vacuum) to 16 s (12 atoms, 126 k-points) on 4 vCPUs (AMD EPYC), summing to 2.1 min.", "r²SCAN+rVV10 single point (12 atoms, 126 k-points): 7 s on 16 vCPUs (AMD EPYC).", "r²SCAN+rVV10 relaxation in a fixed cell, 4 runs (6 atoms, 42 k-points, cell with vacuum): from 14 s to 18 s (both of those: 5 steps) on 4 vCPUs (AMD EPYC), summing to 66 s.", "r²SCAN+rVV10 single point with band energies, 4 runs (6 atoms, cell with vacuum): from 10 s (42 k-points, bands at 12 k-points) to 17 s (40 k-points, bands at 62 k-points) on 4 vCPUs (AMD EPYC), summing to 54 s.", "HSE06 single point with band energies, 2 runs: 9 s (6 atoms, 30 k-points, bands at 3 k-points) and 10 s (12 atoms, 36 k-points, bands at 1 k-point) on 16 vCPUs (AMD EPYC).", "r²SCAN+rVV10+SOC single point with band energies (6 atoms, 24 k-points, bands at 12 k-points, cell with vacuum): 7 s on 16 vCPUs (AMD EPYC).", "Together these used 25 vCPU-minutes."]}}